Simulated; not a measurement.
{"formula": "Ba2BiCl", "space_group": "R-3m", "property": "orbital make-up of the electronic states", "method": {"name": "r²SCAN+rVV10, with Löwdin's projections of the states", "program": "our DFT code", "known_error": "In our tests on 61 crystals, our DFT code and VASP agreed within 0.05 eV on a centre and 1 point on a share nine times in ten, but another choice of orbitals often changes a share by 10 to 60% of itself, and typically moves a centre by 0.1 eV, or by 0.3 for an early metal's d and 0.7 for a metal's p."}, "notes": ["Our DFT code projects the states on free atoms' orbitals, made orthogonal by Löwdin's method, and our own script averages over energy, so counts and shares are approximate.", "A shell's centre is the mean energy of the middle 80% of its filled states, over all its element's atoms, and its marks are the means around their 10% and 90% points. Its count includes its share of the bonds, so a formally empty shell has one too.", "Energies are from the valence-band top, and states are counted down to −17 eV. A shell may have gaps between its marks, so its centre is a mean and needn't be a level. Weight in a distant band can pull a mark far out, and the centre too.", "The shares of the highest filled and the lowest empty state are means over any states that are degenerate with them. Those within 0.3 eV can differ, since a flatter band nearby can outweigh that state.", "The rest of the states lies in shells that aren't named, such as most elements' outer s, or in no orbital, as between the atoms. Most metals' empty p shells aren't projected on, so their neighbours' counts and shares take in part of that weight.", "The empty d shell of Ba is projected on for the shares, and not for the counts.", "The d shell of Ba is wide enough to take in part of the neighbours' states, so its weight in the filled states can be too high.", "These states are calculated without spin–orbit coupling, which would split Ba 5p and Bi 6p.", "The remaining notes are on the crystal's structure and ground state.", "Without spin–orbit coupling, the gap in r²SCAN+rVV10 of a compound of Pb, Bi or Po can be far wider than the real one, as it is in PbTe and Bi₂Te₃.", "With spin–orbit coupling a gap in r²SCAN+rVV10 is usually too narrow, so it needn't be nearer the real one than the gap without."], "structure": {"cell": {"a": 5.044, "c": 21.53}, "sites": [["Ba", "6c", 0, 0, 0.248], ["Bi", "3a", 0, 0, 0], ["Cl", "3b", 0, 0, 0.5]], "relaxed_in": "r²SCAN+rVV10", "starting_structure": "a calculated one, made by putting other elements into a structure from the Materials Project or the Crystallography Open Database and relaxing it with the learned potential PET-OMat"}, "values": {"filled_shells": {"Ba 5p": {"electrons_per_atom": 6.0, "centre_eV": -13.53, "lower_mark_eV": -13.7, "upper_mark_eV": -13.4}, "Bi 6s": {"electrons_per_atom": 1.8, "centre_eV": -9.08, "lower_mark_eV": -9.9, "upper_mark_eV": -9.0}, "Bi 6p": {"electrons_per_atom": 5.0, "centre_eV": -0.57, "lower_mark_eV": -1.2, "upper_mark_eV": -0.2}, "Cl 3p": {"electrons_per_atom": 5.8, "centre_eV": -4.86, "lower_mark_eV": -5.0, "upper_mark_eV": -4.6}}, "shares_within_0.3_eV_of_the_valence_band_top_percent": {"Bi 6p": 65, "Ba 5d": 31, "Cl 3p": 1, "the rest": 3}, "shares_within_0.3_eV_of_the_conduction_band_bottom_percent": {"Ba 5d": 93, "Bi 6p": 2, "Cl 3p": 1, "the rest": 4}, "shares_of_the_highest_filled_state_percent": {"Bi 6p": 67, "Ba 5d": 27, "Cl 3p": 4, "the rest": 2}, "shares_of_the_lowest_empty_state_percent": {"Ba 5d": 96, "the rest": 4}}, "ground_state": {"method": "r²SCAN+rVV10", "program": "our DFT code", "energy_above_hull_meV_per_atom": 96, "magnetic_order": "none"}, "notes_on_the_results": {"notes": ["The highest energy at which Ba 5p holds most of the states is −13.40 eV, and the next band begins 4.15 eV above that."]}, "run_times": {"this_property": ["Our DFT code, r²SCAN+rVV10 single point with density of states, 2 runs (4 atoms, 7×7×7 k-mesh, 13×13×13 k-mesh for the density of states): 13 to 14 s each on 16 vCPUs (Intel Xeon).", "Of these, the runs added for the analysis of the shells (methods run: r²SCAN+rVV10) used 3.5 vCPU-minutes.", "Of these, the runs added for the analysis of the band edges (methods run: r²SCAN+rVV10) used 3.7 vCPU-minutes.", "A calculation may also rest on runs that weren't added for it."]}}